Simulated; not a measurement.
{"formula": "MnCu14Au", "space_group": "Amm2", "property": "relaxed structure and formation energy", "method": {"name": "r²SCAN", "program": "dft", "known_error": "On magnetic metals in our tests, it missed measured formation enthalpies by 0.08 eV per atom and volumes by 2% on average. Its competing phases and elements may have used any of our builds. Put on one zero, their energies agreed within 0.13 meV per atom in nine of ten, but about one magnetic run in fifty ended in another state."}, "notes": ["A learned potential took the relaxation's first steps, and DFT finished it. No distortion of lower symmetry was looked for, except any that an order of spins or orbitals brings, so the crystal may be unstable against one.", "The values with spin–orbit coupling rest on a further run, with no atom moved and the spins started along c. All the others leave it out.", "The hull is built from a list of measured and predicted phases of these elements, in the same method. Most of those were relaxed by a learned potential and then loosely by DFT, which in a few left the potential's cell as it was.", "In our tests the cohesive energies of 22 transition metals missed by 0.4 eV per atom on average, and a compound carries its elements' errors in proportion.", "The states at the Fermi level are averaged over about 0.1 eV.", "A label such as Cu1 counts that element's sites, in the structure's order.", "The formation energy is relative to antiferromagnetic δ-Mn (lower in r²SCAN than its usual form), fcc Cu and fcc Au.", "Our list of phases has no other structure of this formula, so none was compared.", "r²SCAN can give a metal moments that are too large, or that the real one lacks, and can choose the wrong order."], "structure": {"cell": {"a": 8.407, "b": 5.19, "c": 8.889}, "sites": [["Mn", "2a", 0, 0, 0], ["Cu", "2b", 0.5, 0, 0.1608], ["Cu", "2b", 0.5, 0, 0.661], ["Cu", "4c", 0.2543, 0, 0.8278], ["Cu", "4c", 0.2555, 0, 0.3256], ["Cu", "4d", 0, 0.2487, 0.7492], ["Cu", "4e", 0.5, 0.2497, 0.9092], ["Cu", "8f", 0.2603, 0.2471, 0.08], ["Au", "2a", 0, 0, 0.4998]], "relaxed_in": "r²SCAN", "before_relaxation": {"source": "a calculated one from the Alexandria database", "space_group": "Amm2", "cell": {"a": 8.433, "b": 5.266, "c": 9.064}, "sites": [["Mn", "2a", 0, 0, 0], ["Cu", "2b", 0.5, 0, 0.1639], ["Cu", "2b", 0.5, 0, 0.6638], ["Cu", "4c", 0.2539, 0, 0.83], ["Cu", "4c", 0.256, 0, 0.3272], ["Cu", "4d", 0, 0.2492, 0.7494], ["Cu", "4e", 0.5, 0.2495, 0.9124], ["Cu", "8f", 0.2592, 0.2458, 0.0819], ["Au", "2a", 0, 0, 0.5]]}}, "values": {"formation_energy_eV_per_atom": 0.008, "energy_above_hull_meV_per_atom": 51, "cohesive_energy_eV_per_atom": 3.82, "band_gap_eV": 0.0, "states_at_fermi_level_per_eV_per_atom": 0.3, "unenhanced_sommerfeld_coefficient_mJ_per_K2_per_mol_of_atoms": 0.7, "density_g_per_cm3": 9.77, "volume_Å3_per_atom": 12.12, "magnetic_order": "antiferromagnetic", "kind_of_order_is_decided_in_this_method": true, "net_moment_μB_per_formula_unit": 0.0, "formation_energy_with_spin_orbit_eV_per_atom": 0.004, "band_gap_with_spin_orbit_eV": 0.0, "states_at_fermi_level_with_spin_orbit_per_eV_per_atom": 0.29, "dimensions_of_bonding": 3, "is_polar": true, "nearest_neighbours_Å": {"Cu–Cu": 2.49, "Cu–Au": 2.57, "Mn–Cu": 2.57}, "neighbours": {"Mn": "10 Cu (2 at 2.57, 2 at 2.58 and 6 at 2.63 Å) and 2 Au at 2.60 Å [anticuboctahedron]", "Cu1, Cu2 and Cu6": "12 Cu at 2.49 to 2.60 Å [anticuboctahedron]", "Cu3": "11 Cu at 2.54 to 2.60 Å and 1 Mn at 2.63 Å [cuboctahedron]", "Cu4": "11 Cu at 2.52 to 2.62 Å and 1 Au at 2.65 Å [cuboctahedron]", "Cu5": "2 Au at 2.57 and 2.58 Å, 2 Mn at 2.57 and 2.58 Å and 8 Cu at 2.58 to 2.66 Å [anticuboctahedron]", "Cu7": "10 Cu at 2.49 to 2.66 Å, 1 Mn at 2.63 Å and 1 Au at 2.65 Å [cuboctahedron]", "Au": "10 Cu (2 at 2.57, 2 at 2.58 and 6 at 2.65 Å) and 2 Mn at 2.60 Å [anticuboctahedron]"}, "lowest_mixture_of_other_formulas": [{"formula": "Cu", "share_of_atoms": 0.875}, {"formula": "MnAu", "space_group": "P4/mmm", "share_of_atoms": 0.125, "formation_energy_eV_per_atom": -0.345, "structure_is_from": "the Materials Project"}], "energy_above_that_mixture_meV_per_atom": 51}, "run_times": {"relaxation_and_ground_state": ["The learned potential PET-OMat, first guess at the structure, which DFT may not use (16 atoms): 17 s on 4 vCPUs (Intel Xeon).", "r²SCAN single point (16 atoms, 48 k-points, spin-polarised): 19 s on 4 vCPUs (AMD EPYC).", "r²SCAN single point, 8 runs (spin-polarised): from 27 s (16 atoms, 256 k-points, light settings) to 6.5 min (32 atoms, 384 k-points) on 16 vCPUs (Intel Xeon), summing to 20 min.", "r²SCAN relaxation, 3 runs (spin-polarised): from 84 s (16 atoms, 180 k-points, 7 steps) to 11 min (32 atoms, 384 k-points, 4 steps) on 16 vCPUs, summing to 14 min.", "r²SCAN single point with band energies, 2 runs (32 atoms, 384 k-points, spin-polarised): 14 min (bands at 94 k-points) and 14 min (bands at 95 k-points) on 16 vCPUs (Intel Xeon).", "r²SCAN single point with density of states (32 atoms, 54 k-points, 432-point k-mesh for the density of states, spin-polarised): 81 s on 16 vCPUs (AMD EPYC).", "r²SCAN+SOC single point with density of states (32 atoms, 54 k-points, 432-point k-mesh for the density of states): 10 min on 16 vCPUs (Intel Xeon).", "Together these used 20 vCPU-hours."]}}